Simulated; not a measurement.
{"formula": "BaZrO3", "space_group": "Pm-3m", "property": "the elastic constants, and the bulk, shear and Young's moduli", "method": {"name": "small strains, starting from the crystal as relaxed in optB88-vdW", "program": "VASP 6.6.1", "run_in": "optB88-vdW", "as_run": ["VASP strained the relaxed crystal, in optB88-vdW."], "in_general": "The cell is strained slightly along each independent direction, its atoms are relaxed, and the elastic constants are read from the stresses, in the ground state's own method and magnetic order. The moduli are Hill's means for a dense polycrystal at 0 K. They say how a perfect crystal gives at first, and nothing of when it yields or breaks. Our DFT code, VASP or ABINIT gives the forces and stresses, and our own scripts fit the constants to them. Outside our DFT code they also relax the atoms, and they correct VASP's stress for its cutoff."}, "notes": ["VASP strained the relaxed crystal, in optB88-vdW."], "structure": {"cell": {"a": 4.216}, "sites": [["Ba", "1a", 0, 0, 0], ["Zr", "1b", 0.5, 0.5, 0.5], ["O", "3c", 0, 0.5, 0.5]], "relaxed_in": "optB88-vdW", "starting_structure": "a measured one from the Crystallography Open Database"}, "values": {"bulk_modulus_in_GPa": 157, "shear_modulus_in_GPa": 96, "Young's_modulus_in_GPa": 240}, "notes_on_the_results": {"notes": ["Elastic constants in GPa (atoms relaxed under strains of about 1%): C₁₁ = 308, C₁₂ = 81.0, C₄₄ = 86.6.", "A polycrystal, by Hill's mean: bulk modulus 157 GPa, shear modulus 96.4 GPa, Young's modulus 240 GPa, Poisson's ratio 0.24."]}, "run_times": {"this_calculation": ["The learned potential PET-OMat, finite-difference Hessian to precondition DFT's relaxation, 2 runs (5 atoms): 1 s each on 4 vCPUs (AMD EPYC).", "VASP, optB88-vdW relaxation in a fixed cell for the elastic constants, 2 runs (5 atoms, 256 k-points, 1 step): 44 to 54 s each on 16 vCPUs (AMD EPYC).", "Together these used 26 vCPU-minutes."]}}